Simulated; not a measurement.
{"formula": "MoBr3", "space_group": "P6_3/mcm", "property": "lattice thermal conductivity", "of": {"temperature_K": 600}, "method": {"name": "the phonons' Boltzmann equation with three-phonon, four-phonon and isotope scattering but none by spins, and wave-like tunnelling between branches, on forces from r²SCAN+U+rVV10", "program": "The DFT code, phono3py 4.13 and FourPhonon 1.3, with our own scripts for the force constants", "known_error": "In our test of r²SCAN+rVV10 near 300 K on 14 crystals of layers or chains, and none of molecules, it was typically a factor of 1.4 from the measured value, and mostly too high. None of those was a metal or a magnet, or held hydrogen."}, "notes": ["The conductivity is a mean over directions, for the perfect lattice as it is at 0 K, whether or not that survives to this temperature.", "The force constants were fitted to the forces in 78 randomly displaced supercells, with Born charges found by perturbation theory with PBEsol+U, on the crystal as relaxed in that, with a U of 4.38 eV on Mo.", "Across weak bonds the value is the least sure: in three layered crystals, other random supercells moved it by 11 to 24%, and the ratio of the best direction to the worst by up to 37%.", "The forces are those of the antiferromagnetic state that was calculated, at 0 K. Heat that the spins carry is left out, and so is their scattering of phonons. That scattering would lower the lattice's part, above all where the spins are disordered. In our test at 300 K, MnF₂, MnO and MnTe, and NiO and Fe₂O₃ with a U, came out at 0.7 to 1.4 times their measured conductivities, but Cr₂O₃ at 3.4 times.", "The strongest bonds set the cubic forces' share, which says little of a loosely held atom.", "The carriers' medians are weighted by the heat that each mode carries, and that of the free path needn't be the product of the other two. These medians follow whichever modes still carry the heat, so more scattering can raise them.", "The carriers' speed along a direction is only its part that way, and the figures that name no direction are of the mean.", "Branches are counted from the lowest at each wavevector.", "The phonons' mesh has 1,331 wavevectors, and a listed mode's share of the heat is that of all its equivalent wavevectors together. The modes nearest Γ also stand for the longer waves that the mesh misses, so their shares, and those of the lowest frequencies, depend on the mesh. The four-phonon rates are sampled at random, so the lifetime and share of a mode that is scattered mostly that way can be far off.", "Tunnelling between branches is in the conductivity, and is left out of the shares of the heat and of the medians.", "The heat capacity and the diffusivity too are the vibrations' alone.", "Wavevectors q are in the reciprocal axes of the conventional cell.", "The remaining notes are on the crystal's structure and ground state.", "A real form can lie above another if it is made at high pressure or temperature. DFT can also misrank two forms, as r²SCAN puts rutile above anatase, and hcp Co above bcc.", "r²SCAN+U+rVV10 can choose the wrong magnetic order, or give one to a crystal that really has none."], "caution": "Some of these results are doubtful; see the notes after them.", "structure": {"cell": {"a": 6.557, "c": 6.422}, "sites": [["Mo", "2b", 0, 0, 0], ["Br", "6g", 0.3158, 0, 0.25]], "relaxed_in": "r²SCAN+U+rVV10 (U = 2.7 eV on Mo)", "starting_structure": "a calculated one from the Materials Project"}, "values": {"conductivity_W_per_m_K": 1.7, "conductivity_by_axis_W_per_m_K": {"a": 0.27, "b": 0.27, "c": 4.4}, "isotopically_pure_conductivity_W_per_m_K": 1.7, "conductivity_in_100_nm_grains_W_per_m_K": 1.4, "conductivity_by_axis_within_one_100_nm_grain_W_per_m_K": {"a": 0.26, "b": 0.26, "c": 3.8}, "frequency_below_which_heat_is_carried_in_100_nm_grains_cm-1": {"50%": 49, "90%": 218}, "percent_of_heat_by_the_lowest_three_branches_in_100_nm_grains": 46, "lattice_thermal_diffusivity_mm2_per_s": 1.2, "isochoric_heat_capacity_MJ_per_m3_K": 1.37, "heat_carriers": {"median_free_path_nm": 6.9, "median_speed_km_per_s": 2.3, "median_lifetime_ps": 3.1, "percent_of_heat_capacity_that_carries_half_the_heat": 3.7}, "heat_carriers_along_the_best_direction": {"median_speed_km_per_s": 2.6, "median_lifetime_ps": 3.0, "percent_of_heat_capacity_that_carries_half_the_heat": 2.7}, "heat_carriers_along_the_worst_direction": {"median_speed_km_per_s": 0.9, "median_lifetime_ps": 3.5, "percent_of_heat_capacity_that_carries_half_the_heat": 0.92}, "frequency_below_which_heat_is_carried_cm-1": {"50%": 48, "90%": 212}, "percent_of_heat_by_frequency_cm-1": {"0 to 25": 27, "25 to 50": 29, "50 to 75": 14, "75 to 100": 7, "100 to 125": 2, "125 to 150": 2, "150 to 175": 4, "175 to 200": 2, "200 to 225": 8, "225 to 250": 5, "over 250": 1}, "percent_of_heat_by_branch": {"1": 17, "2": 14, "3": 21, "4": 7, "5": 2, "6": 8, "7 to 24": 32}, "modes_that_carry_the_most_heat": [{"branch": 3, "at": "q = (1/11, 0, 1/11)", "equivalent_wavevectors": 12, "frequency_cm-1": 17, "speed_km_per_s": 3.4, "lifetime_ps": 24, "percent_of_heat": 4.4}, {"branch": 1, "at": "q = (2/11, 1/11, 1/11)", "equivalent_wavevectors": 24, "frequency_cm-1": 18, "speed_km_per_s": 3.1, "lifetime_ps": 10, "percent_of_heat": 2.4}, {"branch": 3, "at": "q = (1/11, 0, 2/11)", "equivalent_wavevectors": 12, "frequency_cm-1": 33, "speed_km_per_s": 3.4, "lifetime_ps": 14, "percent_of_heat": 2.2}, {"branch": 1, "at": "q = (3/11, 1/11, 1/11)", "equivalent_wavevectors": 24, "frequency_cm-1": 19, "speed_km_per_s": 2.9, "lifetime_ps": 10, "percent_of_heat": 2.0}, {"branch": 1, "at": "q = (4/11, 1/11, 1/11)", "equivalent_wavevectors": 24, "frequency_cm-1": 20, "speed_km_per_s": 2.8, "lifetime_ps": 11, "percent_of_heat": 1.8}, {"branch": 2, "at": "q = (2/11, 0, 1/11)", "equivalent_wavevectors": 12, "frequency_cm-1": 17, "speed_km_per_s": 3.1, "lifetime_ps": 12, "percent_of_heat": 1.5}, {"branch": 3, "at": "q = (1/11, 1/11, 2/11)", "equivalent_wavevectors": 12, "frequency_cm-1": 33, "speed_km_per_s": 3.3, "lifetime_ps": 11, "percent_of_heat": 1.4}, {"branch": 3, "at": "q = (0, 0, 1/11)", "equivalent_wavevectors": 2, "frequency_cm-1": 17, "speed_km_per_s": 3.5, "lifetime_ps": 36, "percent_of_heat": 1.4}], "heat_capacity_weighted_anharmonic_linewidth_percent_of_frequency": 3.8, "that_linewidth_without_four_phonon_scattering_percent": 2.0, "cubic_forces_at_classical_thermal_displacements_percent_of_harmonic": 29, "four_phonon_percent_of_heat_carrying_phonons_scattering": 37, "tunnelling_percent_of_conductivity": 4}, "ground_state": {"method": "r²SCAN+U+rVV10", "program": "dft", "energy_above_hull_meV_per_atom": 31, "magnetic_order": "antiferromagnetic"}, "notes_on_the_results": {"notes": ["The conductivity would be 94% higher without four-phonon scattering, and 4% lower in the relaxation-time approximation. The rise without four-phonon scattering is more than those collisions' share suggests, partly since it rests on modes with little other scattering, which are sampled coarsely.", "Our own correction for the longest sound waves, which phono3py's mesh samples poorly, gives 3% of the conductivity.", "The grains' walls are taken to scatter every phonon. The conductivity in grains includes 0.07 W/(m K) of tunnelling, which was calculated again with the walls' scattering added to the modes' widths. The values by axis within one grain include tunnelling.", "Tunnelling isn't calculated again for the mean values without four-phonon scattering and with one isotope of each element, but is held at 0.07 W/(m K).", "By the fitted force constants, the lowest optical mode at Γ is 50 cm⁻¹, moving the atoms mostly perpendicular to c, with 100% of its kinetic energy on Br; and the lowest mode of the waves that double the cell, at M, is 12 cm⁻¹, moving the atoms mostly along c, with 71% of its kinetic energy on Br and 29% on Mo. Under 40 cm⁻¹ the fit can be off by tens of cm⁻¹, and can hide a weak instability. A mode can be low because its atoms are heavy, so these shares needn't show which atom is held most loosely.", "A separate calculation of its harmonic spectrum, by frozen waves, found no imaginary mode at its own wavevectors.", "The remaining notes are on the crystal's structure and ground state.", "The crystal's relaxation moved far from the starting structure.", "The crystal lies 31 meV per atom above another structure of this formula, one built by analogy with a form of CrBr₃, in space group R-3.", "A U works against bonds between atoms of Mo or W, and favours moments in their place. In this crystal, atoms of Mo or W have moments, and their polyhedra share edges or faces. Not all such neighbours really bond. But if these do, their moments, their couplings and the gap may be false, and a form with shorter bonds may be more stable.", "The gap in r²SCAN+U+rVV10 may be too narrow, but a U on Mo or W can also open a gap in a crystal that is really a metal."]}, "run_times": {"this_property": ["Drawing of randomly displaced supercells: 1 s on 4 vCPUs (AMD EPYC).", "r²SCAN+U+rVV10 single point, 78 runs (spin-polarised): from 7 s (24 atoms, 2×2×2 k-mesh) to 34 s (40 atoms, 4 k-points) on 16 vCPUs (AMD EPYC), summing to 18 min.", "r²SCAN+U+rVV10 single point, 4 runs (24 atoms, 4 k-points, spin-polarised): 23 to 24 s each on 4 vCPUs (AMD EPYC), summing to 95 s.", "PBEsol+U single point (8 atoms, 4×4×4 k-mesh, spin-polarised): 8 s on 4 vCPUs (AMD EPYC).", "PBEsol+U relaxation (8 atoms, 4×4×4 k-mesh, spin-polarised, 7 steps): 18 s on 4 vCPUs (AMD EPYC).", "PBEsol+U relaxation (8 atoms, 6×6×6 k-mesh, spin-polarised, 2 steps): 8 s on 16 vCPUs (AMD EPYC).", "PBEsol+U single point with band energies, 4 runs (8 atoms, 6×6×6 k-mesh, spin-polarised): from 22 s (bands at 7 k-points) to 28 s (bands at 31 k-points) on 4 vCPUs (AMD EPYC), summing to 1.8 min.", "PBEsol+U DFPT permittivity and Born charges with their ground state (8 atoms, 4×4×4 k-mesh, further k-points of its own for the field's response, spin-polarised): 19 s on 16 vCPUs (AMD EPYC).", "phono3py and FourPhonon, phonon Boltzmann transport with three-phonon scattering and randomly sampled four-phonon processes, after a fit of force constants to given forces (8 atoms, 1,331 three-phonon q-points): 2.8 min on 16 vCPUs (AMD EPYC).", "Together these used 5.9 vCPU-hours."]}}